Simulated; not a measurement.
{"formula": "Sc2SbTe", "space_group": "R3m", "property": "Bader charges", "method": {"name": "r²SCAN+rVV10, with Bader's analysis of the density", "program": "our DFT code", "known_error": "In our tests on over 100 crystals, our DFT code's and VASP's mean charges of an element differed by 0.01 e in the median, and by about 0.3 e at most, in perchlorates, where our DFT code's match a calculation with all the electrons."}, "notes": ["A Bader charge is not an oxidation state: in a salt it's usually smaller, and in an alloy it also counts how the atoms share the space.", "Our own script averages the atoms' charges, and gives any maximum of the density on a bond between two like atoms of a non-metal or metalloid to those atoms.", "Electrons between the atoms, as in an electride, count as an atom's unless the density has a maximum there.", "The values leave out spin–orbit coupling."], "caution": "The crystal's structure or ground state is in some doubt; see the notes after the results.", "structure": {"cell": {"a": 4.067, "c": 21.313}, "sites": [["Sc", "3a", 0, 0, 0], ["Sc", "3a", 0, 0, 0.1775], ["Sb", "3a", 0, 0, 0.5866], ["Te", "3a", 0, 0, 0.7569]], "relaxed_in": "r²SCAN+rVV10", "starting_structure": "a calculated one from the Alexandria database"}, "values": {"mean_charges_e": {"Sc": 1.54, "Sb": -1.72, "Te": -1.37}, "mean_basin_volumes_Å3": {"Sc": 12.7, "Sb": 37.8, "Te": 38.6}}, "ground_state": {"method": "r²SCAN+rVV10", "program": "our DFT code", "energy_above_hull_meV_per_atom": 92, "magnetic_order": "none"}, "notes_on_the_results": {"notes": ["The remaining notes are on the crystal's structure and ground state.", "The crystal lies 92 meV per atom above another structure of this formula, one built by analogy with a form of Sc₂CTe, in space group P6_3/mmc."]}, "run_times": {"this_property": ["Our DFT code, r²SCAN+rVV10 single point with Bader charges (4 atoms, 2,048 k-points): 29 s on 4 vCPUs (AMD EPYC)."]}}